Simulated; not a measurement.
{"formula": "C10H9BrO3", "space_group": "P2_1", "property": "band gap", "method": {"name": "HSE06, without phonons or spin–orbit coupling, but for the values that name the coupling", "program": "dft", "known_error": "In our tests on crystals of molecules or rare-gas atoms, HSE06's gap was 2 to 4.6 eV narrower than our G₀W₀'s and 3.8 narrower than one measured band gap, though 0.3 above one edge of absorption."}, "notes": ["Coordinates of k are in the reciprocal axes of the conventional cell."], "structure": {"cell": {"a": 6.218, "b": 5.206, "c": 14.832, "beta": 93.74}, "sites": [["C", "2a", 0.0008, 0.0128, 0.4006], ["C", "2a", 0.0097, 0.5951, 0.1003], ["C", "2a", 0.1721, 0.6419, 0.2894], ["C", "2a", 0.1755, 0.4069, 0.1405], ["C", "2a", 0.2652, 0.6967, 0.3753], ["C", "2a", 0.266, 0.4594, 0.2349], ["C", "2a", 0.309, 0.5, 0.063], ["C", "2a", 0.4497, 0.5667, 0.4085], ["C", "2a", 0.4511, 0.3326, 0.269], ["C", "2a", 0.4583, 0.885, 0.6449], ["H", "2a", 0.0338, 0.6426, 0.5448], ["H", "2a", 0.0303, 0.1228, 0.3398], ["H", "2a", 0.027, 0.739, 0.2636], ["H", "2a", 0.136, 0.3832, 0.6137], ["H", "2a", 0.1202, 0.2083, 0.1319], ["H", "2a", 0.3153, 0.7846, 0.6192], ["H", "2a", 0.3344, 0.3614, 0.0101], ["H", "2a", 0.4525, 0.61, 0.0834], ["H", "2a", 0.4798, 0.1089, 0.5244], ["O", "2a", 0.1667, 0.1681, 0.8842], ["O", "2a", 0.1297, 0.6752, 0.0326], ["O", "2a", 0.188, 0.8742, 0.4319], ["Br", "2a", 0.4121, 0.5847, 0.8019]], "relaxed_in": "r²SCAN+rVV10", "starting_structure": "a measured one from the Crystallography Open Database"}, "values": {"band_gap_eV": 4.43, "gap_type": "indirect", "valence_top_at": "zone-boundary point k = (0, 0.5, 0.5)", "conduction_bottom_at": "zone-boundary point k = (0.5, 0, −0.5)", "least_direct_gap_eV": 4.54, "least_direct_gap_at": "zone-boundary point k = (0.5, 0, −0.5)", "band_gap_with_spin_orbit_eV": 4.42}, "ground_state": {"method": "r²SCAN+rVV10", "program": "dft", "energy_above_hull_meV_per_atom": 280, "band_gap_eV": 3.61, "magnetic_order": "none"}, "notes_on_the_results": {"notes": ["The gap with spin–orbit coupling is HSE06's, less the 0.01 eV that the coupling takes from the gap in r²SCAN on this structure."]}, "run_times": {"this_property": ["HSE06 single point with band energies (46 atoms, 12 k-points, bands at 7 k-points): 20 s on 16 vCPUs (AMD EPYC).", "r²SCAN single point, 2 runs (46 atoms): 9 s (24 k-points) and 13 s (80 k-points) on 16 vCPUs (AMD EPYC).", "r²SCAN single point with band energies, 2 runs (46 atoms, 24 k-points): 14 s (bands at 22 k-points) and 20 s (bands at 55 k-points) on 16 vCPUs (AMD EPYC).", "r²SCAN+SOC single point with band energies (46 atoms, 24 k-points, with a search for the band edges over many further k-points): 1.7 min on 16 vCPUs (AMD EPYC).", "Together these used 47 vCPU-minutes.", "Of these, the runs added for a study of the band edges with spin–orbit coupling (methods run: r²SCAN, r²SCAN+SOC) used 42 vCPU-minutes.", "A calculation may also rest on runs that weren't added for it."]}}